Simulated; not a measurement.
{"material": "amorphous Si₈₂Al₁₈ oxynitride with 68% N", "family": "silicate glasses and oxynitrides", "design": {"base": "Si", "second": "Al", "second_percent": 18, "third": null, "third_percent": 0, "fourth": null, "fourth_percent": 0, "nitrogen": 68}, "nominal_atomic_percent": {"Al": 7.42, "N": 39.96, "O": 18.81, "Si": 33.81}, "method": "One cell of this glass, which learned potentials quenched from the melt and DFT then relaxed. One cell's values scatter about the glass's. Springs kept the hot anions from pairing. So fast a quench leaves more disorder than a real glass has, and the composition may really crystallise or unmix. VASP then calculated the cells in r²SCAN+rVV10 at one k-point, without spin. A cell counts as relaxed if no force is over 0.15 eV/Å. A learned potential proposes how the ions follow a strain or a field, and directions in which it slides are pinned. That can leave one cell's modulus a fifth too high. The moduli are Voigt's averages, an upper bound. Neighbours are counted within 1.32 times the cation's usual distance to its three nearest anions, and their means are over the cations. The mean bond length averages each kind of bond's median. The formation energy is from the elements' crystals and molecules, whose runs had their own cutoff and k-meshes, with no correction. The electrons' responses are plain r²SCAN's. The spectrum is of independent electrons on a finer mesh, with the empty bands raised by HSE06's shift. Tauc's line is fitted where α is 30,000 to 200,000 per cm, and no gap is given where it ends well below the cells' lowest transitions. The index is at 633 nm, from ε∞ in a finite field, with that spectrum's dispersion.", "check_against_measurements": {"summary": "Against measurements on dense films and bulk glasses of oxides and oxynitrides, this method's mean error, and its root-mean-square error in a change, were: density 1% low and 5% (45 cases); Young's modulus 18% low and 21% (29 cases); index 1% high and 3% (34 cases); dielectric constant κ 3% low and 37% (76 cases); Tauc gap 13% low and 23% (31 cases, and 1 with no value). Over amorphous materials of all sorts, they were 1% high and 2% for 50 bond lengths, and 1% high and 13% for 53 coordination numbers. No formation energy or thermal conductivity was compared.", "properties": {"density": {"bar": "met", "least_change_taken_as_resolved": "12%"}, "Young's modulus": {"bar": "missed, with an error in a change of 21% (23% among films), against a bar of 11% and 64% for predicting no change", "least_change_taken_as_resolved": "26%"}, "refractive index": {"bar": "missed, with an error in a change of 4.1% among films, against a bar of 3.5% and 19% for predicting no change", "least_change_taken_as_resolved": "7%"}, "dielectric constant κ": {"bar": "missed, with an error in a change of 37% (45% among films), against a bar of 15% and 90% for predicting no change", "least_change_taken_as_resolved": "57%"}, "Tauc gap": {"bar": "missed, with an error in a change of 23%, against a bar of 9% and 39% for predicting no change", "least_change_taken_as_resolved": "26%"}, "mean bond length": {"bar": "missed, with an error in a change of 2.7% among films, against a bar of 2% and 22% for predicting no change", "least_change_taken_as_resolved": "4%"}, "mean coordination number": {"bar": "missed, with an error in a change of 13% (15% among films), against a bar of 10% and 69% for predicting no change", "least_change_taken_as_resolved": "17%"}}}, "atoms_in_the_cell": {"Al": 7, "N": 39, "O": 18, "Si": 33}, "density_g_per_cm3": 2.923, "youngs_modulus_gpa": 204.698, "mean_coordination": 4.0, "mean_bond_length_angstrom": 1.738, "formation_energy_ev_per_atom": -1.667, "static_dielectric_constant": 7.305, "refractive_index": 1.886, "tauc_gap_ev": 4.52, "bulk_modulus_gpa": 141.207, "shear_modulus_gpa": 81.333, "electronic_dielectric_constant": 3.473, "hse06_gap_between_levels_at_gamma_ev": 4.482, "failures": [], "structure_from_the_learned_potential": {"cubic_cell_side_angstrom": 10.361, "positions_angstrom": {"Al": [[0.741, 10.211, 8.759], [8.605, 4.122, 1.728], [0.717, 5.217, 0.057], [1.367, 5.106, 3.121], [5.662, 1.668, 9.073], [5.892, 9.014, 10.124], [4.88, 3.902, 5.199]], "N": [[1.629, 6.452, 4.374], [10.194, 6.258, 9.231], [7.318, 6.432, 4.654], [4.559, 7.643, 4.132], [4.998, 5.287, 0.808], [0.627, 10.184, 2.027], [9.656, 8.038, 5.639], [3.921, 2.397, 5.35], [7.661, 1.096, 4.239], [1.969, 1.023, 9.421], [7.057, 8.846, 4.725], [9.735, 8.001, 0.776], [1.567, 8.518, 9.376], [8.218, 10.33, 1.716], [5.614, 7.386, 6.851], [10.272, 5.298, 1.822], [8.085, 10.241, 6.803], [8.701, 4.215, 8.045], [7.148, 0.431, 9.581], [5.628, 4.499, 3.618], [6.57, 7.36, 9.609], [4.165, 9.147, 9.303], [0.689, 3.661, 9.449], [5.312, 0.09, 2.81], [6.904, 2.324, 7.903], [0.525, 10.272, 6.715], [5.965, 5.113, 7.974], [7.713, 5.842, 1.427], [8.691, 2.759, 0.285], [5.679, 8.099, 1.465], [6.648, 1.938, 1.737], [9.653, 1.588, 8.247], [8.359, 3.905, 3.588], [3.969, 5.437, 5.776], [2.072, 1.156, 3.579], [9.582, 9.044, 8.595], [4.29, 1.242, 8.01], [3.626, 6.322, 8.697], [4.592, 1.1, 0.174]], "O": [[6.724, 3.97, 5.775], [1.596, 3.625, 3.998], [9.096, 7.912, 3.009], [0.156, 5.711, 6.572], [1.514, 2.269, 6.239], [9.856, 2.086, 2.924], [2.314, 5.735, 0.512], [4.151, 2.909, 2.144], [9.431, 2.286, 5.627], [3.179, 10.201, 6.065], [1.538, 2.485, 1.249], [3.146, 9.065, 2.34], [1.48, 9.099, 4.398], [3.293, 5.336, 2.985], [5.625, 0.383, 5.882], [8.215, 6.707, 7.456], [1.795, 7.925, 6.583], [3.299, 3.591, 9.776]], "Si": [[10.342, 7.887, 9.543], [1.967, 9.869, 3.085], [7.794, 1.321, 0.612], [3.579, 0.437, 9.33], [1.92, 2.645, 9.997], [9.5, 3.09, 9.149], [2.308, 2.407, 4.769], [9.171, 6.669, 1.681], [7.094, 0.031, 5.443], [6.72, 6.739, 8.075], [9.44, 9.197, 6.93], [4.25, 1.049, 6.366], [4.618, 4.477, 2.31], [1.816, 9.432, 5.932], [7.13, 4.788, 4.283], [6.254, 6.586, 0.778], [0.11, 1.617, 6.658], [8.807, 2.378, 4.14], [9.554, 9.298, 1.844], [0.737, 6.961, 5.714], [9.471, 5.711, 7.83], [4.736, 8.774, 2.702], [0.898, 1.538, 2.378], [4.967, 1.534, 1.733], [5.972, 7.54, 5.16], [3.622, 5.19, 10.081], [3.075, 7.915, 9.122], [7.099, 3.921, 7.457], [4.596, 6.0, 7.247], [8.377, 7.767, 4.543], [3.37, 6.342, 4.401], [6.974, 0.583, 2.778], [7.96, 0.983, 8.114]]}}, "structure_relaxed_by_dft": {"cubic_cell_side_angstrom": 10.346, "positions_angstrom": {"Al": [[0.729, 10.195, 8.749], [8.594, 4.11, 1.73], [0.716, 5.207, 0.059], [1.371, 5.093, 3.106], [5.657, 1.66, 9.065], [5.891, 9.008, 10.097], [4.868, 3.905, 5.185]], "N": [[1.619, 6.445, 4.35], [10.162, 6.243, 9.226], [7.304, 6.424, 4.646], [4.55, 7.637, 4.121], [4.992, 5.287, 0.801], [0.63, 10.176, 2.023], [9.647, 8.025, 5.627], [3.922, 2.395, 5.337], [7.66, 1.092, 4.237], [1.956, 1.018, 9.409], [7.047, 8.838, 4.717], [9.735, 7.986, 0.785], [1.552, 8.508, 9.361], [8.212, 10.313, 1.722], [5.602, 7.378, 6.839], [10.258, 5.281, 1.822], [8.073, 10.224, 6.795], [8.684, 4.203, 8.027], [7.127, 0.413, 9.581], [5.621, 4.505, 3.608], [6.563, 7.346, 9.59], [4.158, 9.137, 9.294], [0.688, 3.661, 9.417], [5.297, 0.096, 2.813], [6.902, 2.313, 7.909], [0.522, 10.248, 6.701], [5.948, 5.103, 7.956], [7.702, 5.828, 1.424], [8.68, 2.759, 0.285], [5.681, 8.097, 1.459], [6.643, 1.938, 1.742], [9.646, 1.574, 8.247], [8.358, 3.904, 3.593], [3.949, 5.43, 5.762], [2.085, 1.155, 3.563], [9.553, 9.03, 8.59], [4.277, 1.252, 8.002], [3.615, 6.319, 8.687], [4.589, 1.118, 0.17]], "O": [[6.706, 3.952, 5.764], [1.584, 3.612, 3.984], [9.088, 7.887, 3.01], [0.158, 5.702, 6.56], [1.522, 2.254, 6.236], [9.845, 2.075, 2.932], [2.307, 5.736, 0.516], [4.139, 2.907, 2.147], [9.42, 2.287, 5.637], [3.179, 10.184, 6.051], [1.525, 2.498, 1.24], [3.142, 9.045, 2.318], [1.48, 9.087, 4.385], [3.286, 5.323, 2.982], [5.62, 0.391, 5.883], [8.201, 6.696, 7.437], [1.806, 7.904, 6.567], [3.287, 3.596, 9.761]], "Si": [[10.322, 7.872, 9.531], [1.973, 9.854, 3.07], [7.788, 1.318, 0.619], [3.571, 0.442, 9.322], [1.915, 2.643, 9.971], [9.484, 3.087, 9.131], [2.309, 2.402, 4.761], [9.162, 6.65, 1.672], [7.084, 0.035, 5.439], [6.705, 6.727, 8.056], [9.422, 9.174, 6.925], [4.242, 1.053, 6.359], [4.613, 4.475, 2.3], [1.816, 9.416, 5.922], [7.121, 4.781, 4.276], [6.25, 6.582, 0.775], [0.114, 1.609, 6.662], [8.798, 2.376, 4.146], [9.547, 9.284, 1.842], [0.74, 6.947, 5.699], [9.455, 5.697, 7.817], [4.734, 8.766, 2.695], [0.902, 1.546, 2.376], [4.961, 1.536, 1.732], [5.957, 7.531, 5.152], [3.616, 5.191, 10.062], [3.061, 7.91, 9.117], [7.08, 3.908, 7.446], [4.575, 5.995, 7.234], [8.361, 7.755, 4.537], [3.359, 6.339, 4.389], [6.962, 0.575, 2.782], [7.954, 0.967, 8.113]]}}, "run_times": ["melt and quench on the learned potential PET-MAD-S 1.6 (with VASP's single points, to correct its pressure), 5 runs (97 to 102 atoms): 6,349 to 9,918 s each on 4 vCPUs (AMD EPYC).", "r²SCAN+rVV10 relaxation in VASP, 6 runs (97 to 102 atoms): 204 to 315 s each on 16 vCPUs (AMD EPYC, Intel Xeon).", "r²SCAN response to a field in VASP, 4 runs (97 to 102 atoms): 411 to 818 s each on 16 vCPUs (AMD EPYC, Intel Xeon).", "r²SCAN+rVV10 force constants in VASP, 4 runs (97 to 102 atoms): 342 to 481 s each on 16 vCPUs (AMD EPYC, Intel Xeon).", "r²SCAN+rVV10 elastic constants in VASP, 6 runs (97 to 102 atoms): 526 to 938 s each on 16 vCPUs (AMD EPYC).", "HSE06 levels in VASP, 4 runs (97 to 102 atoms): 64 to 105 s each on 16 vCPUs (AMD EPYC, Intel Xeon).", "r²SCAN optical spectrum in VASP, 4 runs (97 to 102 atoms): 527 to 854 s each on 16 vCPUs (AMD EPYC).", "melt and quench on the learned potential PET-MAD-S 1.6 (97 atoms): 3,185 s on 4 vCPUs (Intel Xeon)."]}